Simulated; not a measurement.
{"formula": "CaTeO3", "space_group": "P2_1/c", "property": "orbital make-up of the electronic states", "method": {"name": "r²SCAN, with Löwdin's projections of the states", "program": "our DFT code", "known_error": "In our tests on 61 crystals, our DFT code and VASP agreed within 0.05 eV on a centre and 1 point on a share nine times in ten, but another choice of orbitals often changes a share by 10 to 60% of itself, and typically moves a centre by 0.1 eV, or by 0.3 for an early metal's d and 0.7 for a metal's p."}, "notes": ["Our DFT code projects the states on free atoms' orbitals, made orthogonal by Löwdin's method, and our own script averages over energy, so counts and shares are approximate.", "A shell's centre is the mean energy of the middle 80% of its filled states, over all its element's atoms, and its marks are the means around their 10% and 90% points. Its count includes its share of the bonds, so a formally empty shell has one too.", "What a shell has below the lowest energy that is counted, as in the 2s bands of N, O and F, is left out, so its count can be short.", "Energies are from the valence-band top, and states are counted down to −12 eV, or −17 for Te 5s. A shell may have gaps between its marks, so its centre is a mean and needn't be a level. Weight in a distant band can pull a mark far out, and the centre too.", "The shares of the highest filled and the lowest empty state are means over any states that are degenerate with them. Those within 0.3 eV can differ, since a flatter band nearby can outweigh that state.", "The rest of the states lies in shells that aren't named, such as most elements' outer s, or in no orbital, as between the atoms. Most metals' empty p shells aren't projected on, so their neighbours' counts and shares take in part of that weight.", "The empty d shell of Ca is projected on for the shares, and not for the counts.", "The d shell of Ca is wide enough to take in part of the neighbours' states, so its weight in the filled states can be too high.", "These states are calculated without spin–orbit coupling, which would split Te 5p.", "The remaining notes are on the crystal's structure and ground state.", "A real form can lie above another if it is made at high pressure or temperature. DFT can also misrank two forms, as r²SCAN puts rutile above anatase, and hcp Co above bcc.", "The gap in r²SCAN is typically 20 to 30% too narrow, by our tests."], "caution": "The crystal's structure or ground state is in some doubt; see the notes after the results.", "structure": {"cell": {"a": 8.51, "b": 5.687, "c": 22.642, "beta": 110.7}, "sites": [["Ca", "4e", 0.0046, 0.1551, 0.3163], ["Ca", "4e", 0.021, 0.2304, 0.0587], ["Ca", "4e", 0.2963, 0.1709, 0.2237], ["Te", "4e", 0.2566, 0.6618, 0.336], ["Te", "4e", 0.3093, 0.2467, 0.4875], ["Te", "4e", 0.3263, 0.7329, 0.1255], ["O", "4e", 0.0771, 0.7405, 0.8589], ["O", "4e", 0.1473, 0.5846, 0.6292], ["O", "4e", 0.154, 0.0707, 0.7757], ["O", "4e", 0.193, 0.0082, 0.0082], ["O", "4e", 0.1631, 0.0216, 0.4976], ["O", "4e", 0.2079, 0.6023, 0.7744], ["O", "4e", 0.2367, 0.046, 0.6454], ["O", "4e", 0.245, 0.2753, 0.4006], ["O", "4e", 0.4689, 0.6582, 0.7046]], "relaxed_in": "r²SCAN", "starting_structure": "a measured one from the Crystallography Open Database"}, "values": {"filled_shells": {"Te 5s": {"electrons_per_atom": 1.3, "centre_eV": -7.94, "lower_mark_eV": -9.2, "upper_mark_eV": -0.9}, "Te 5p": {"electrons_per_atom": 2.0, "centre_eV": -3.84, "lower_mark_eV": -5.1, "upper_mark_eV": -1.2}, "O 2p": {"electrons_per_atom": 5.1, "centre_eV": -2.09, "lower_mark_eV": -4.7, "upper_mark_eV": -0.6}}, "shares_within_0.3_eV_of_the_valence_band_top_percent": {"O 2p": 78, "Te 5p": 9, "Te 5s": 8, "Ca 3d": 2, "the rest": 3}, "shares_within_0.3_eV_of_the_conduction_band_bottom_percent": {"Te 5p": 51, "O 2p": 25, "Ca 3d": 4, "Te 5s": 1, "the rest": 19}, "shares_of_the_highest_filled_state_percent": {"O 2p": 78, "Te 5s": 9, "Te 5p": 9, "Ca 3d": 1, "the rest": 3}, "shares_of_the_lowest_empty_state_percent": {"Te 5p": 55, "O 2p": 23, "Ca 3d": 3, "the rest": 18}}, "ground_state": {"method": "r²SCAN", "program": "our DFT code", "energy_above_hull_meV_per_atom": 15, "magnetic_order": "none"}, "notes_on_the_results": {"notes": ["The remaining notes are on the crystal's structure and ground state.", "The crystal lies 15 meV per atom above another structure of this formula, in space group P4_3."]}, "run_times": {"this_property": ["Our DFT code, r²SCAN single point with density of states, 2 runs (60 atoms, 45 k-points, 210-point k-mesh for the density of states): 6.2 to 6.4 min each on 16 vCPUs (AMD EPYC).", "Of these, the runs added for the analysis of the shells (methods run: r²SCAN) used 1.7 vCPU-hours.", "Of these, the runs added for the analysis of the band edges (methods run: r²SCAN) used 99 vCPU-minutes.", "A calculation may also rest on runs that weren't added for it."]}}